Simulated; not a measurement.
{"formula": "Rb2PtCl6", "space_group": "Fm-3m", "property": "point defect", "of": {"defect": "interstitial Rb"}, "method": {"name": "HSE06 supercell at one k-point, with the atoms held where r²SCAN+rVV10 left them after a search in PBEsol, and corrected for its size", "program": "VASP 6.6.1, with our DFT code for the band gap and the permittivities, and pydefect 0.10.1 for the correction"}, "notes": ["Charges from +1 to −1 were calculated, in a supercell of 54 atoms whose images lie 12.0 Å apart. There, at one mean-value k-point, away from Γ, VASP relaxed six defect structures with PBEsol, and then, with r²SCAN+rVV10, the best at each charge that the defect held. A relaxation stops, often at its first step in the second functional, once it is predicted to gain under 4 meV more in the first or 8 meV in the second, and that gain is counted. One that runs out of steps may have up to 50 meV left. The size correction (after Kumagai and Oba) uses a static permittivity of 5.4.", "Only its likeliest places were calculated, so a lower one may have been missed. Only the nearest neighbours are listed, so longer bonds may be left out.", "In such a compound of Pt, HSE06's gap may be too wide as well as too narrow, and the levels' depths err with it.", "The remaining notes are on the crystal's structure and ground state.", "In our tests on compounds of Rh, Ir, Pd, Pt or Au with oxygen or a halogen, the gap in r²SCAN+rVV10 was typically 30 to 50% narrower than HSE06's, which may itself be too wide.", "With spin–orbit coupling a gap in r²SCAN+rVV10 is usually too narrow, so it needn't be nearer the real one than the gap without."], "caution": "Some of these results are doubtful; see the notes after them.", "structure": {"cell": {"a": 9.824}, "sites": [["Rb", "8c", 0.25, 0.25, 0.25], ["Pt", "4a", 0, 0, 0], ["Cl", "24e", 0.2374, 0, 0]], "relaxed_in": "r²SCAN+rVV10", "starting_structure": "a measured one from the Crystallography Open Database"}, "values": {"host_band_gap_eV": 3.15, "stable_charges": [1, 0], "further_charges_may_be_stable": true, "transition_levels": [{"charges": "+1/0", "above_valence_band_eV": null, "below_conduction_band_eV": null}]}, "ground_state": {"method": "r²SCAN+rVV10", "program": "our DFT code", "energy_above_hull_meV_per_atom": 0, "magnetic_order": "none"}, "notes_on_the_results": {"notes": ["VASP then ran HSE06 on two of the defect's structures and on the perfect cell, with the atoms held. Those are the states that were stable in r²SCAN or might become so, and the hybrid hasn't tested any other charge. The valence-band top is the perfect cell's highest level, moved by r²SCAN's step from its k-point to the true top, and the gap of 3.2 eV is HSE06's by our DFT code. These values leave out spin–orbit coupling, which narrows the ground state's gap by 0.14 eV.", "As the Fermi level rises through the gap, the defect's charge goes from +1 to 0. (+1/0) isn't settled: at a charge of 0, the study in r²SCAN, with self-interaction taken out, traps its electron, and the hybrid binds it less than that study does, and by under 0.6 eV if at all, on a structure from that study. It isn't known whether the defect can turn negative.", "Counting from the valence-band top, the study from r²SCAN+rVV10's energies, in the same gap, has (+1/0) at 2.33 eV. That study's energy at a charge of 0 isn't plain r²SCAN's, whose self-interaction tends to spread a carrier. The trapped electron's energy is taken from its orbital, as calculated in the same structure without that carrier.", "At a charge of +1, it has 6 Cl at 2.82 Å.", "With self-interaction taken out, the study in r²SCAN traps an electron 0.82 eV from the conduction-band bottom, at a charge of 0. Methods can differ by half an eV or more on such a carrier, even on one structure.", "These further numbers aren't settled. A state at a charge of 0 isn't counted, since a carrier is bound less than in r²SCAN with its self-interaction taken out. If it is counted, then by HSE06's own states, at +1 and 0, (+1/0) lies 0.20 eV below the conduction-band bottom.", "No starting structure put a second electron into the first one's distortion, so a state with two may lie lower than any here, which would deepen its level or add one."], "on_the_method": {"known_error": "This sort of defect wasn't checked systematically, but donors' levels deeper than 0.1 eV were 0.3 eV from measured ones on average, and anion vacancies' 0.5 eV."}}, "run_times": {"this_property": ["Our DFT code, r²SCAN single point, 2 runs (9 atoms): 5 s (4×4×4 k-mesh) and 9 s (6×6×6 k-mesh) on 4 vCPUs (AMD EPYC).", "Our DFT code, r²SCAN single point with band energies, 2 runs (9 atoms, 4×4×4 k-mesh): 6 s (bands at 3 k-points) and 9 s (bands at 20 k-points) on 4 vCPUs (AMD EPYC).", "Our DFT code, HSE06 single point (9 atoms, 4×4×4 k-mesh): 18 s on 16 vCPUs (AMD EPYC).", "Our DFT code, r²SCAN single point with band energies (9 atoms, 5×5×5 k-mesh, bands at 4 k-points): 9 s on 4 vCPUs (AMD EPYC).", "Our DFT code, r²SCAN DFPT Γ-point phonons, permittivity and Born charges with their ground state (9 atoms, 4×4×4 k-mesh, further k-points of its own for the field's response): 18 s on 16 vCPUs (AMD EPYC).", "pydefect, finite-size charge corrections, 10 runs: 2 s each on 4 vCPUs, summing to 20 s.", "Its runs, timed or not, include those on the perfect crystal, and the semilocal search for the defect's structures."]}}